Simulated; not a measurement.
{"material": "amorphous SiO₂/largely crystalline HfO₂ with an oxide layer of 75% Lu and 25% Nb", "family": "dipole layers between amorphous silica and largely crystalline hafnia", "design": {"dopant": "Lu", "codopant": "Nb", "share": 25}, "added_cations_1e14_per_cm2": {"Lu": 5.44, "Nb": 1.81}, "method": "Learned potentials made this structure. NEP89 quenched the two films, and PET-MAD relaxed them, and then, with every mass set to 25 u, melted the middle of the stack at 5000 K, held it at 3200 K for 4.5 ps, cooled it to 1400 K in 9 ps and then to 100 K, and relaxed it. r²SCAN at 500 eV (PAW, Γ point, dipole correction) then relaxed it for up to 12 steps, towards 0.12 eV/Å. Atoms tagged 0 stayed where the potentials put them, and those tagged 2 moved as one body. The undoped stacks' and crystalline oxides' values were calculated beforehand in the DFT code, with the same PAW files. A threshold shift is the vacuum step of a blank, which is the same stack with a layer of HfO₂, less this stack's.", "check_against_measurements": "This method missed its check: for six elements, differences between mean shifts were 0.32 V off, where 0.25 was allowed and predicting no change gives 0.44. That supports a large change's direction, and not its size. The other quantities are unchecked. No measured shift was compared for Lu. No measured shift was compared for Nb.", "limits": "There is no silicon channel, gate metal or fixed charge, and the layer was put at the interface by hand. The potentials have no explicit long-range electrostatics. PET-MAD's energies favour large dipoles more than r²SCAN's do, so it probably exaggerates differences between layers. The slab's free faces can set its gap. The melt's height is fixed by an assumed volume for each oxide, which the added thickness mostly repeats.", "note": "This is one small glass. Its step scatters from glass to glass by 0.6 to 1.2 V, depending on the layer, so only the mean of many is a prediction. A state's shares are as the DFT code divides it among the atoms, and another division would give other shares.", "zero_of_the_shifts": "The blank only adds HfO₂ to HfO₂, which should shift nothing, yet its vacuum step lies 0.26 ± 0.05 V from that of the stack with no layer, for an unknown cause. So the zero of these shifts is unsure by about that much, and those from the blank were mostly more negative than the measured ones. This layer's mean shift is negative from the blank and positive from the stack with no layer, so the calculation doesn't show which way it moves a threshold.", "threshold_shift_of_all_cells_V": {"mean": -0.088, "standard_error": 0.078, "cells": 126, "mean_from_the_stack_with_no_layer": 0.186}, "r2SCAN": {"vacuum_step_hafnia_less_silica_eV": -1.846, "slab_gap_eV": 3.162, "highest_filled_state_shares": {"Si": 0.01, "O": 0.91, "Hf": 0.05, "Lu": 0.03, "Nb": 0.0}, "lowest_empty_state_shares": {"Si": 0.0, "O": 0.34, "Hf": 0.07, "Lu": 0.02, "Nb": 0.57}, "threshold_shift_V": 0.442, "largest_force_left_eV_per_angstrom": 0.638, "dopants": {"Lu": {"effective_coordination_number": 5.51, "oxygen_bond_angstrom": 2.225, "share_of_its_oxygens_on_Si": 0.32, "share_of_its_oxygens_on_Hf": 0.68}, "Nb": {"effective_coordination_number": 5.26, "oxygen_bond_angstrom": 1.984, "share_of_its_oxygens_on_Si": 0.17, "share_of_its_oxygens_on_Hf": 0.75}}, "Si_O_Si_bridges": 42, "oxygens_on_one_Si": 12, "O_O_bonds": 0}, "structure_from_the_learned_potentials": {"cell_angstrom": [10.5, 10.5, 29.0], "elements": "Si O Si O O Si Si O Si O O O O Si O Si O O O O Si O Si O O Si Si Si O O O O Si O O Si O O O Si O O O Si O Si O O O O O O O Si Si O O O O O O O Si Si Si O Si O O Si O O O Hf O O O Hf Hf O Hf O O O O O O O O O O Hf O O O Hf O O O Hf O O O O O Hf O O O Hf O Hf O Hf Hf O Hf O O O O O Hf Hf O Hf Hf O O O Hf O Hf Hf O O Hf O O O Hf O Hf Hf O Lu Lu O O Lu O O O Nb Lu O Lu O O O O Nb O O Lu O", "tags": "0000110001101111111110100001111010101101010011010100110011100000000011001221112122121221222111111121221122212212212212111222111122122112212221111111111111111111111111", "positions_angstrom": [[4.75, 7.036, 8.595], [2.42, 5.132, 5.849], [0.911, 1.338, 6.114], [9.968, 1.146, 5.345], [6.981, 8.211, 14.909], [7.199, 5.54, 9.294], [4.015, 5.354, 6.227], [6.361, 6.863, 8.805], [9.177, 10.267, 5.778], [8.454, 9.745, 11.218], [6.566, 0.054, 12.489], [8.077, 5.046, 7.948], [0.549, 9.961, 11.71], [3.818, 0.983, 10.583], [6.058, 4.505, 9.943], [1.428, 6.906, 12.74], [3.276, 4.44, 10.09], [0.13, 6.664, 11.77], [4.319, 0.87, 9.041], [10.165, 8.425, 9.629], [1.773, 4.638, 9.411], [4.184, 5.686, 7.836], [3.203, 8.509, 10.662], [8.884, 2.545, 8.06], [4.571, 6.675, 5.439], [6.017, 2.934, 6.202], [1.333, 4.062, 6.443], [7.452, 0.676, 11.296], [2.115, 5.543, 13.326], [9.072, 4.81, 12.779], [8.312, 7.232, 12.853], [9.097, 10.41, 7.418], [1.333, 0.747, 12.355], [2.568, 8.235, 5.458], [4.688, 2.331, 11.004], [8.727, 3.839, 7.087], [1.054, 6.427, 17.845], [6.86, 0.859, 9.792], [7.56, 3.459, 5.997], [9.068, 6.146, 11.894], [10.188, 4.301, 6.449], [8.216, 2.003, 11.63], [1.618, 2.688, 5.608], [0.97, 7.788, 8.811], [1.379, 6.244, 9.08], [9.954, 9.733, 10.552], [4.386, 8.223, 7.535], [3.946, 9.9, 11.093], [6.209, 0.022, 7.454], [9.909, 0.689, 9.804], [0.701, 8.116, 7.276], [10.209, 9.089, 5.258], [2.325, 1.312, 11.169], [4.702, 3.979, 10.771], [6.171, 10.5, 5.824], [0.667, 1.459, 7.714], [8.304, 5.922, 10.453], [4.366, 0.101, 14.913], [2.148, 8.748, 9.442], [5.818, 1.536, 5.362], [7.659, 10.104, 5.248], [1.819, 3.884, 7.964], [4.148, 8.184, 5.912], [5.887, 1.155, 8.564], [1.2, 8.951, 5.972], [4.926, 4.071, 5.809], [9.696, 1.158, 8.304], [5.078, 9.391, 5.323], [0.621, 4.012, 10.31], [3.083, 0.943, 14.639], [1.77, 10.483, 5.984], [5.759, 2.565, 7.773], [10.241, 5.168, 15.392], [4.329, 2.552, 23.328], [0.329, 9.555, 21.74], [7.009, 2.472, 18.251], [6.805, 4.345, 20.1], [3.919, 4.329, 17.183], [6.995, 7.801, 22.225], [10.066, 0.981, 16.14], [4.332, 6.05, 23.327], [3.186, 0.802, 23.75], [1.579, 0.949, 19.963], [5.628, 7.8, 23.697], [8.022, 6.305, 17.298], [0.331, 6.054, 21.739], [5.58, 9.554, 21.741], [6.236, 8.68, 17.881], [0.376, 4.301, 23.694], [8.105, 2.551, 21.936], [8.108, 6.052, 21.934], [3.621, 4.328, 13.864], [3.861, 9.868, 18.32], [9.46, 1.203, 19.241], [2.211, 4.632, 16.006], [5.067, 5.836, 19.66], [9.488, 4.437, 19.312], [8.764, 9.544, 18.008], [8.436, 4.302, 23.747], [0.316, 6.001, 19.651], [5.577, 2.553, 21.741], [3.188, 7.802, 23.749], [5.813, 4.897, 17.919], [1.476, 7.79, 20.032], [0.326, 2.55, 21.737], [9.581, 2.55, 23.324], [3.185, 4.302, 23.752], [2.045, 0.056, 13.68], [5.627, 4.301, 23.697], [9.584, 9.551, 23.328], [6.103, 0.723, 20.024], [9.58, 6.05, 23.324], [0.379, 0.803, 23.696], [2.482, 0.925, 18.039], [1.744, 4.302, 22.223], [2.858, 9.553, 21.937], [2.657, 7.938, 18.32], [5.58, 6.051, 21.74], [9.378, 9.711, 14.095], [6.835, 7.769, 20.031], [1.421, 4.374, 20.149], [8.438, 0.804, 23.752], [4.331, 9.552, 23.326], [6.994, 0.802, 22.226], [4.745, 4.57, 12.281], [7.799, 4.305, 18.151], [7.785, 9.147, 13.313], [4.167, 4.175, 19.953], [2.855, 2.553, 21.939], [2.858, 6.051, 21.937], [5.514, 2.653, 19.584], [5.628, 0.803, 23.699], [1.744, 0.801, 22.222], [8.466, 1.177, 17.309], [10.074, 7.706, 16.128], [8.106, 9.552, 21.943], [1.746, 7.802, 22.223], [2.52, 7.794, 16.249], [8.437, 7.799, 23.751], [0.378, 7.803, 23.695], [6.993, 4.302, 22.223], [3.625, 6.089, 18.117], [5.374, 9.351, 19.615], [0.235, 2.705, 19.63], [2.179, 1.098, 16.004], [9.858, 3.196, 11.731], [8.616, 6.592, 15.091], [3.196, 2.421, 13.991], [4.773, 4.527, 15.425], [10.452, 9.699, 19.534], [0.96, 7.606, 14.131], [0.476, 1.959, 12.954], [4.231, 7.398, 10.071], [7.989, 7.897, 18.369], [5.742, 9.556, 15.977], [2.51, 7.805, 11.942], [0.405, 3.002, 15.953], [8.974, 3.224, 16.893], [9.397, 7.562, 19.592], [1.237, 2.637, 17.911], [1.312, 9.649, 17.888], [1.143, 6.447, 15.86], [4.159, 7.757, 19.844], [7.09, 0.495, 16.17], [0.48, 9.639, 15.408], [4.065, 2.352, 18.04]]}, "structure_after_r2SCAN": {"cell_angstrom": [10.5, 10.5, 29.0], "elements": "Si O Si O O Si Si O Si O O O O Si O Si O O O O Si O Si O O Si Si Si O O O O Si O O Si O O O Si O O O Si O Si O O O O O O O Si Si O O O O O O O Si Si Si O Si O O Si O O O Hf O O O Hf Hf O Hf O O O O O O O O O O Hf O O O Hf O O O Hf O O O O O Hf O O O Hf O Hf O Hf Hf O Hf O O O O O Hf Hf O Hf Hf O O O Hf O Hf Hf O O Hf O O O Hf O Hf Hf O Lu Lu O O Lu O O O Nb Lu O Lu O O O O Nb O O Lu O", "tags": "0000110001101111111110100001111010101101010011010100110011100000000011001221112122121221222111111121221122212212212212111222111122122112212221111111111111111111111111", "positions_angstrom": [[4.75, 7.036, 8.595], [2.42, 5.132, 5.849], [0.911, 1.338, 6.114], [9.968, 1.146, 5.345], [7.18, 7.956, 14.72], [7.187, 5.53, 9.252], [4.015, 5.354, 6.227], [6.361, 6.863, 8.805], [9.177, 10.267, 5.778], [8.456, 9.857, 11.236], [6.754, 0.356, 12.601], [8.077, 5.046, 7.948], [0.539, 9.996, 11.668], [3.798, 0.998, 10.551], [6.062, 4.491, 9.884], [1.434, 6.771, 12.619], [3.284, 4.485, 10.066], [0.224, 6.465, 11.576], [4.32, 0.837, 9.025], [10.157, 8.4, 9.66], [1.789, 4.65, 9.396], [4.184, 5.686, 7.836], [3.197, 8.514, 10.663], [8.884, 2.545, 8.06], [4.571, 6.675, 5.439], [6.017, 2.934, 6.202], [1.333, 4.062, 6.443], [7.547, 0.825, 11.291], [2.197, 5.52, 13.379], [8.982, 5.069, 12.794], [8.48, 7.529, 12.563], [9.097, 10.41, 7.418], [1.356, 0.733, 12.325], [2.568, 8.235, 5.458], [4.665, 2.355, 10.94], [8.727, 3.839, 7.087], [1.491, 5.984, 17.509], [6.868, 0.952, 9.812], [7.56, 3.459, 5.997], [9.082, 6.311, 11.734], [10.188, 4.301, 6.449], [8.409, 2.144, 11.506], [1.618, 2.688, 5.608], [0.97, 7.788, 8.811], [1.386, 6.24, 9.045], [9.93, 9.745, 10.538], [4.386, 8.223, 7.535], [3.915, 9.916, 11.096], [6.209, 0.022, 7.454], [9.932, 0.672, 9.777], [0.701, 8.116, 7.276], [10.209, 9.089, 5.258], [2.293, 1.338, 11.117], [4.71, 3.996, 10.712], [6.171, 10.5, 5.824], [0.667, 1.459, 7.714], [8.324, 5.906, 10.37], [4.613, -0.29, 14.422], [2.14, 8.75, 9.446], [5.818, 1.536, 5.362], [7.659, 10.104, 5.248], [1.819, 3.884, 7.964], [4.148, 8.184, 5.912], [5.887, 1.155, 8.564], [1.2, 8.951, 5.972], [4.926, 4.071, 5.809], [9.696, 1.158, 8.304], [5.078, 9.391, 5.323], [0.684, 4.0, 10.349], [3.379, 0.662, 14.306], [1.77, 10.483, 5.984], [5.759, 2.565, 7.773], [10.442, 4.857, 15.105], [4.652, 2.24, 22.914], [0.652, 9.243, 21.326], [7.369, 2.052, 17.834], [7.172, 4.042, 19.689], [4.123, 3.959, 16.98], [7.318, 7.489, 21.811], [10.502, 0.618, 15.972], [4.654, 5.738, 22.913], [3.509, 0.49, 23.336], [1.903, 0.623, 19.6], [5.951, 7.488, 23.284], [8.178, 5.88, 16.845], [0.654, 5.742, 21.326], [5.902, 9.242, 21.328], [6.68, 8.347, 17.503], [0.699, 3.989, 23.281], [8.428, 2.239, 21.522], [8.43, 5.74, 21.521], [3.741, 4.085, 13.772], [4.308, 9.511, 17.763], [9.783, 0.925, 18.812], [2.456, 4.242, 15.652], [5.485, 5.563, 19.223], [9.825, 4.096, 18.814], [9.091, 9.313, 17.619], [8.758, 3.99, 23.334], [0.609, 5.663, 19.266], [5.899, 2.241, 21.327], [3.51, 7.49, 23.335], [6.094, 4.308, 17.561], [1.808, 7.452, 19.622], [0.649, 2.238, 21.323], [9.904, 2.238, 22.91], [3.508, 3.99, 23.338], [2.152, -0.108, 13.495], [5.95, 3.989, 23.283], [9.906, 9.239, 22.914], [6.432, 0.405, 19.617], [9.903, 5.738, 22.911], [0.702, 0.491, 23.283], [2.851, 0.607, 17.716], [2.067, 3.99, 21.81], [3.18, 9.241, 21.524], [2.979, 7.606, 17.919], [5.902, 5.739, 21.326], [9.71, 9.601, 14.016], [7.198, 7.412, 19.598], [1.735, 4.062, 19.752], [8.76, 0.492, 23.338], [4.654, 9.24, 22.912], [7.317, 0.49, 21.812], [4.79, 4.608, 12.203], [8.137, 3.92, 17.651], [7.941, 9.383, 13.443], [4.472, 3.945, 19.466], [3.177, 2.241, 21.525], [3.181, 5.739, 21.524], [5.892, 2.367, 19.166], [5.95, 0.491, 23.285], [2.066, 0.489, 21.809], [8.734, 0.788, 16.843], [10.182, 7.392, 16.182], [8.429, 9.24, 21.53], [2.069, 7.49, 21.81], [2.587, 7.583, 15.811], [8.76, 7.487, 23.337], [0.701, 7.491, 23.282], [7.316, 3.99, 21.81], [4.118, 5.886, 17.592], [5.779, 8.994, 19.202], [0.567, 2.384, 19.211], [2.626, 0.851, 15.741], [9.966, 3.368, 11.869], [8.835, 6.488, 14.638], [3.479, 2.144, 13.658], [4.988, 4.092, 15.22], [10.74, 9.424, 19.145], [0.648, 7.293, 13.969], [0.601, 1.985, 13.093], [4.227, 7.408, 10.071], [8.447, 7.55, 17.795], [5.856, 9.253, 15.753], [2.496, 7.784, 11.946], [0.719, 2.579, 15.511], [9.244, 2.82, 16.374], [9.729, 7.24, 19.132], [1.645, 2.35, 17.548], [1.672, 9.336, 17.571], [1.323, 6.052, 15.548], [4.494, 7.466, 19.439], [7.477, 0.038, 15.479], [0.822, 9.228, 15.308], [4.418, 1.956, 17.77]]}, "run_times": ["melt and quench of 2 cells with the learned potential PET-MAD, 64 runs (166 atoms): 3,004 to 6,030 s each on 4 vCPUs (AMD EPYC).", "r²SCAN relaxation, 127 runs (166 atoms): 113 to 1,209 s each on 16 vCPUs (AMD EPYC, Intel Xeon).", "HSE06 single point, 4 runs (166 atoms): 428 to 587 s each on 16 vCPUs (AMD EPYC)."]}